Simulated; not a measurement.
{"formula": "BiIr2O6", "space_group": "P-31m", "property": "a calculation that gave no result", "of": {"calculation": "magnetocrystalline anisotropy", "settings": {"functional": "r2SCAN", "self-consistent": false}}, "method": {"name": "magnetocrystalline anisotropy, for the crystal as relaxed in r²SCAN", "program": "dft"}, "notes": ["The remaining notes are on the crystal's structure and ground state.", "With spin–orbit coupling a gap in r²SCAN is usually too narrow, so it needn't be nearer the real one than the gap without.", "The magnetic orders were compared without spin–orbit coupling, which is strong on Ir, and can change which is lowest.", "r²SCAN can choose the wrong magnetic order, or give one to a crystal that really has none."], "caution": "The crystal's structure or ground state is in some doubt; see the notes after the results.", "structure": {"cell": {"a": 5.269, "c": 4.805}, "sites": [["Bi", "1a", 0, 0, 0], ["Ir", "2d", "1/3", "2/3", 0.5], ["O", "6k", 0.3668, 0, 0.2805]], "relaxed_in": "r²SCAN", "starting_structure": "a calculated one from the Alexandria database"}, "ground_state": {"method": "r²SCAN", "program": "dft", "energy_above_hull_meV_per_atom": 66, "magnetic_order": "antiferromagnetic"}, "notes_on_the_results": {"notes": ["The anisotropy is not settled, since spin–orbit coupling cants the spins or mixes the levels too strongly for second variation to hold. Second variation gives K = 0.75 MJ/m³, which isn't given as a value. Spin–orbit coupling is added to the collinear state by second variation. In r²SCAN the spin moments within atomic spheres are Ir ±0.55, O ±0.14 μB. Without spin–orbit coupling, and on a rough k-mesh, the gap is about 0.3 eV. The finest k-mesh has 2,025 points, with 132 empty bands and a smearing of 0.05 eV.", "The remaining notes are on the crystal's structure and ground state.", "Without a U, the gap in r²SCAN of a compound with moments on an open d shell can be several times too narrow."]}, "run_times": {"this_calculation": ["r²SCAN single point with force-theorem magnetic anisotropy (18 atoms, 75 k-points, spin-polarised): 45 s on 4 vCPUs (AMD EPYC).", "r²SCAN single point with force-theorem magnetic anisotropy, 2 runs (18 atoms, 75 k-points, spin-polarised): 45 s (600-point k-mesh for the non-self-consistent bands) and 2.2 min (2,025-point k-mesh for the non-self-consistent bands) on 16 vCPUs (AMD EPYC).", "pymatgen, Ewald sums of magnetic dipoles: 1 s on 4 vCPUs (Intel Xeon).", "Together these used 51 vCPU-minutes."]}}